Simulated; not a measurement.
{"formula": "Ho3Si3O10F", "space_group": "P2_1/c", "property": "effective masses", "method": {"name": "r²SCAN without spin–orbit coupling or phonons, as the bare bands' conductivity masses, averaged over each edge's carriers at 300 K", "program": "Our DFT code and BoltzTraP2 26.3.1"}, "notes": ["A carrier's mass is the harmonic mean over directions.", "The distance to the next band is the least at one k-point, among the states within 0.1 eV of the edge.", "Real 4f levels, which are left out, can lie within the gap, and then take the place of a band edge.", "Values are capped at 50 mₑ. A heavier mass is only rough, and the interpolation's noise can make it far too light.", "Coordinates of k are in the reciprocal axes of the conventional cell.", "The remaining notes are on the crystal's structure and ground state.", "Ho is calculated as trivalent, with its 4f electrons held in the core, so their moment and levels are left out. Its PAW file is pslibrary's, regenerated with an added f projector that was set by agreement with VASP.", "The gap in r²SCAN is usually too narrow, but the 4f levels that are left out, above all Pr's and Tb's, can really lie inside a wide gap, and make the real one narrower still."], "caution": "Some of these results are doubtful; see the notes after them.", "structure": {"cell": {"a": 7.293, "b": 11.09, "c": 11.866, "beta": 120.29}, "sites": [["Ho", "4e", 0.0959, 0.2281, 0.1889], ["Ho", "4e", 0.244, 0.0318, 0.9813], ["Ho", "4e", 0.3053, 0.0982, 0.5042], ["Si", "4e", 0.214, 0.5367, 0.2082], ["Si", "4e", 0.2158, 0.587, 0.7409], ["Si", "4e", 0.3778, 0.7444, 0.1099], ["O", "4e", 0.0052, 0.6043, 0.1919], ["O", "4e", 0.0133, 0.1446, 0.8033], ["O", "4e", 0.1501, 0.0243, 0.1373], ["O", "4e", 0.1541, 0.0904, 0.6292], ["O", "4e", 0.2133, 0.68, 0.4824], ["O", "4e", 0.3031, 0.6074, 0.1217], ["O", "4e", 0.3503, 0.5505, 0.8926], ["O", "4e", 0.3874, 0.6787, 0.7318], ["O", "4e", 0.3971, 0.5213, 0.3617], ["O", "4e", 0.3957, 0.2265, 0.381], ["F", "4e", 0.2561, 0.2146, 0.0604]], "relaxed_in": "r²SCAN", "starting_structure": "a measured one from the Crystallography Open Database"}, "values": {"electron_mass_mₑ": 0.51, "electron_masses_by_direction_mₑ": {"at 13° from [101]": 0.49, "along b": 0.5, "at 18° from [10−1]": 0.55}, "electron_density_of_states_mass_mₑ": 0.5, "effective_density_of_conduction_states_at_300_K_per_cm3": 8.8e+18, "conduction_bottom_at": "Γ", "distance_to_the_next_conduction_band_eV": 0.49, "hole_mass_mₑ": 7.4, "hole_masses_by_direction_mₑ": {"along b": 2.9, "at 11° from [10−1]": 21, "at 20° from [101]": "over 50"}, "hole_density_of_states_mass_mₑ": 11, "effective_density_of_valence_states_at_300_K_per_cm3": 8.9e+20, "valence_top_at": "zone-boundary point k = (0.5, 0, 0)", "distance_to_the_next_valence_band_eV": 0.0}, "ground_state": {"method": "r²SCAN", "program": "our DFT code", "energy_above_hull_meV_per_atom": 0, "magnetic_order_without_4f_moments": "none"}, "notes_on_the_results": {"notes": ["Holes, whose edge lies at the zone-boundary point k = (0.5, 0, 0): 2.94 mₑ along b, 20.8 at 11° from [10−1] and 59 at 20° from [101], with a harmonic mean of 7.41. Their density-of-states mass, with all bands and valleys, is 10.8 mₑ. At the edge's own wavevector, the next band lies 0.04 eV lower. Among the states within 0.1 eV of the edge, that vertical distance falls to zero."], "on_the_method": {"known_error": "We have no test on bands as narrow as its holes', whose masses depend strongly on the functional, and whose real carriers often hop as small polarons."}}, "run_times": {"this_property": ["Our DFT code, r²SCAN single point with band energies, 6 runs (68 atoms, 12 k-points): from 16 s (bands at 1 k-point) to 2.9 min (bands at 252 k-points) on 16 vCPUs (AMD EPYC), summing to 11 min.", "BoltzTraP2, band interpolation and Boltzmann transport (68 atoms, 13 bands, 421 irreducible k-points): 4 s on 4 vCPUs (AMD EPYC).", "Together these used 2.8 vCPU-hours."]}}